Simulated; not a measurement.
{"formula": "Ca2CeCl8", "space_group": "C2/m", "property": "band gap", "method": {"name": "HSE06, without phonons or spin–orbit coupling, but for the values that name the coupling", "program": "dft", "known_error": "In our three tests on gaps that end in an empty f level, HSE06 without spin–orbit coupling lay 0 to 1.1 eV above the measured optical gap."}, "notes": ["HSE06's band edges were sought on its k-mesh, at points where the ground state's bands lie at or near their edges, and where its own levels pointed to a narrower gap. So a place that symmetry doesn't fix is usually taken from those bands, and is only rough.", "Coordinates of k are in the reciprocal axes of the conventional cell."], "structure": {"cell": {"a": 11.53, "b": 8.774, "c": 6.189, "beta": 107.27}, "sites": [["Ca", "4i", 0.341, 0, 0.5728], ["Ce", "2a", 0, 0, 0], ["Cl", "4i", 0.1334, 0, 0.7328], ["Cl", "4i", 0.4217, 0, 0.2116], ["Cl", "8j", 0.1537, 0.2, 0.253]], "relaxed_in": "r²SCAN+rVV10", "starting_structure": "a calculated one from the Alexandria database"}, "values": {"band_gap_eV": 2.25, "gap_type": "indirect, but nearly direct", "valence_top_at": "near k = (0.03, 0, −0.27)", "conduction_bottom_at": "zone-boundary point k = (0, 0, 0.5)", "least_direct_gap_eV": 2.27, "least_direct_gap_at": "zone-boundary point k = (0, 0, 0.5)", "band_gap_with_spin_orbit_eV": 2.15}, "ground_state": {"method": "r²SCAN+rVV10", "program": "dft", "energy_above_hull_meV_per_atom": 70, "band_gap_eV": 1.01, "magnetic_order": "none"}, "notes_on_the_results": {"notes": ["At their nearest, the two edges' k-points lie 0.25 Å⁻¹ apart.", "The gap with spin–orbit coupling is HSE06's, less the 0.10 eV that the coupling takes from the gap in r²SCAN on this structure."]}, "run_times": {"this_property": ["HSE06 single point with band energies (11 atoms, 60 k-points, bands at 5 k-points): 2.9 min on 16 vCPUs (Intel Xeon).", "r²SCAN single point, 2 runs (11 atoms): 8 s (30 k-points) and 21 s (147 k-points) on 4 vCPUs (Intel Xeon).", "r²SCAN single point with band energies (11 atoms, 30 k-points, bands at 90 k-points): 8 s on 16 vCPUs (Intel Xeon).", "r²SCAN single point with band energies, 2 runs (11 atoms, 30 k-points): 13 s (bands at 30 k-points) and 16 s (bands at 28 k-points) on 4 vCPUs (Intel Xeon).", "r²SCAN+SOC single point with band energies (11 atoms, 30 k-points, with a search for the band edges over many further k-points): 13 s on 16 vCPUs (Intel Xeon).", "Together these used 55 vCPU-minutes.", "Of these, the runs added for a study of the band edges with spin–orbit coupling (methods run: r²SCAN, r²SCAN+SOC) used 9.5 vCPU-minutes.", "A calculation may also rest on runs that weren't added for it."]}}